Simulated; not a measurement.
{"formula": "LaCu2Al3", "space_group": "Cmcm", "property": "plasma frequency and Fermi velocity", "method": {"name": "r²SCAN", "program": "The DFT code and BoltzTraP2 26.3.1", "known_error": "In our tests on 28 metals, its plasma frequencies missed the measured ones by 13% in the median and were mostly too high, most of all in the magnets Fe and FeSn, at 1.7 and 2.6 times the measured."}, "notes": ["BoltzTraP2 interpolated the bands from 2802 irreducible k-points. The sums over the Fermi surface are at 300 K, without spin–orbit coupling. The plasma frequency is Drude's, unscreened. All electrons are taken to have one mean free path λ, which isn't calculated. Correlations that make electrons heavier are left out."], "values": {"plasma_frequency_eV": 2.32, "rms_fermi_velocity_1e5_m_per_s": 3.48, "resistivity_times_mean_free_path_1e-16_ohm_m2": 34.6, "lowest_plasma_frequency_eV": 2.0, "highest_plasma_frequency_eV": 2.78, "resistivity_times_mean_free_path_along_best_axis_1e-16_ohm_m2": 24.9, "resistivity_times_mean_free_path_along_worst_axis_1e-16_ohm_m2": 44.2}, "structure": {"cell": {"a": 10.465, "b": 8.061, "c": 5.078}, "sites": [["La", "4c", 0, 0.1643, 0.25], ["Cu", "8e", 0.2979, 0, 0], ["Al", "4c", 0, 0.5681, 0.25], ["Al", "8g", 0.1946, 0.777, 0.25]], "relaxed_in": "r²SCAN", "starting_structure": "a calculated one from the Alexandria database"}, "ground_state": {"method": "r²SCAN", "program": "dft", "energy_above_hull_meV_per_atom": 47, "magnetic_order": "none"}, "notes_on_the_results": {"notes": ["The plasma frequency is 2.78 eV along c, 2.11 along b and 2.00 along a, with a root mean square of 2.32. On their own k-mesh, these sums have 0.30 states per eV and atom at the Fermi level.", "The resistivity times λ is 24.9 × 10⁻¹⁶ Ω m² along c, 41.7 along b and 44.2 along a, with a harmonic mean of 34.6.", "The remaining notes are on the crystal's structure and ground state.", "The crystal lies 47 meV per atom above another structure of this formula, one built by analogy with a form of TbCu₂Al₃, in space group P6/mmm."]}, "run_times": {"this_property": ["r²SCAN single point with band energies, 11 runs (12 atoms, 200 k-points): from 12 s (bands at 320 k-points) to 53 s (bands at 1,134 k-points) on 16 vCPUs, summing to 4.2 min.", "BoltzTraP2, band interpolation and Boltzmann transport, 5 runs (12 atoms, 5 bands): from 4 s (64 irreducible k-points) to 44 s (2,802 irreducible k-points) on 4 vCPUs (Intel Xeon), summing to 67 s.", "Together these used 72 vCPU-minutes."]}}